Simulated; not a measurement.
{"formula": "Na2Mn3PuS6", "space_group": "C2/m", "property": "effective masses", "method": {"name": "r²SCAN without spin–orbit coupling or phonons, as the bare bands' conductivity masses, averaged over each edge's carriers at 300 K", "program": "The DFT code and BoltzTraP2 26.3.1", "known_error": "We have no test on magnets or on bands as narrow as its electrons', whose masses depend strongly on the functional, and whose real carriers often hop as small polarons."}, "notes": ["A carrier's mass is the harmonic mean over directions.", "The distance to the next band is the least at one k-point, among the states within 0.1 eV of the edge.", "The masses are averaged over magnetic domains.", "The moments are held in their order, which a real crystal may have lost at 300 K. Another order, even of nearly the same energy, can halve or double a heavy mass.", "In reality an actinide's 5f bands are much changed by spin–orbit coupling and by correlation, which are left out, so the figures for any edge that is made of them are only a rough guide.", "The remaining notes are on the crystal's structure and ground state.", "A partly filled 5f shell has several states in r²SCAN, and a calculation can end in one that is up to 0.1 eV per atom above the lowest, with another gap and another ranking of the magnetic orders.", "r²SCAN puts the filled 5f levels of plutonium too high and the empty ones too low, so the real gap may be much wider than r²SCAN's.", "The ground state's two gaps alone don't show whether spin–orbit coupling has inverted the bands.", "r²SCAN can choose the wrong magnetic order, or give one to a crystal that really has none."], "caution": "Some of these results are doubtful; see the notes after them.", "structure": {"cell": {"a": 6.55, "b": 11.4, "c": 6.61, "beta": 109.27}, "sites": [["Na", "4g", 0, 0.168, 0], ["Mn", "2c", 0, 0, 0.5], ["Mn", "4h", 0, 0.3357, 0.5], ["Pu", "2b", 0, 0.5, 0], ["S", "4i", 0.2646, 0, 0.2679], ["S", "8j", 0.2483, 0.1618, 0.7226]], "relaxed_in": "r²SCAN", "starting_structure": "a calculated one from the Alexandria database"}, "values": {"electron_mass_mₑ": 8.4, "electron_masses_by_direction_mₑ": {"at 18° from the normal to the ab plane": 5.0, "at 18° from a": 8.5, "along b": 27}, "electron_density_of_states_mass_mₑ": 6.8, "effective_density_of_conduction_states_at_300_K_per_cm3": 4.5e+20, "distance_to_the_next_conduction_band_of_its_spin_eV": 0.2, "hole_mass_mₑ": 2.3, "hole_masses_by_direction_mₑ": {"along [101]": 0.95, "along b": 7.2, "at 2° from [10−1]": 7.3}, "hole_density_of_states_mass_mₑ": 4.8, "effective_density_of_valence_states_at_300_K_per_cm3": 2.6e+20, "distance_to_the_next_valence_band_of_its_spin_eV": 0.05}, "ground_state": {"method": "r²SCAN", "program": "dft", "energy_above_hull_meV_per_atom": 29, "magnetic_order": "antiferromagnetic"}, "notes_on_the_results": {"notes": ["The gap of these bands, 0.22 eV, is well under HSE06's, 1.12, so their edges may be other states than the real ones, or have other shapes.", "The real crystal may be a metal, without these band edges.", "The magnetic cell is twice as large as the crystal's primitive cell. That folds the bands, so the next band can be the same one, brought from another wavevector.", "The remaining notes are on the crystal's structure and ground state.", "The ground state's moments on plutonium are the spins alone, without the orbital moments that spin–orbit coupling brings. The real moments on plutonium, and their order, may be quite different, or they may vanish."]}, "run_times": {"this_property": ["r²SCAN single point with band energies, 6 runs (24 atoms, 96 k-points, spin-polarised): from 4.1 min (bands at 62 k-points) to 11 min (bands at 320 k-points) on 16 vCPUs (Intel Xeon), summing to 39 min.", "BoltzTraP2, band interpolation and Boltzmann transport (24 atoms, 14 bands, 586 irreducible k-points): 9 s on 4 vCPUs (AMD EPYC).", "Together these used 11 vCPU-hours."]}}